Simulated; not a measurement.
{"material": "amorphous Si₆₁La₃₉ oxide", "nominal_atomic_percent": {"La": 13.9, "O": 64.35, "Si": 21.75}, "how_its_cells_were_made": "The learned potential PET-MAD-S 1.6 cooled 6 melts of about 101 atoms (starting temperature 3700 to 4300 K) at 81 to 96 K/ps, with its pressure corrected to DFT's, to 45% of their starting temperature, and then to 300 K in a few ps. VASP, in r²SCAN+rVV10 without spin, then relaxed each glass's atoms and volume at 0 K. Springs kept the hot anions from pairing. So fast a quench leaves more disorder than a real glass has, and the composition may really crystallise or unmix.", "cell": "Number 5 of 6. One cell's values scatter about the glass's.", "atoms_in_the_cell": {"La": 14, "O": 65, "Si": 22}, "structure": {"method": "A learned potential's quench, last relaxed in r²SCAN+rVV10 by our DFT code.", "cubic_cell_side_angstrom": 11.419, "positions_angstrom": {"La": [[4.28, 1.33, 6.34], [3.36, 0.03, 2.31], [0.56, 10.38, 8.36], [7.6, 6.92, 2.04], [5.61, 8.51, 8.43], [4.51, 6.28, 4.06], [1.82, 7.24, 6.68], [6.4, 10.17, 4.56], [8.7, 3.56, 1.35], [9.29, 2.09, 8.28], [6.37, 0.65, 0.04], [9.47, 6.75, 8.54], [7.86, 4.51, 5.41], [10.35, 0.8, 2.96]], "O": [[9.16, 5.55, 3.56], [5.81, 3.61, 9.66], [10.83, 8.85, 6.52], [1.69, 9.29, 2.38], [6.89, 8.63, 6.37], [3.92, 8.07, 5.48], [3.09, 5.37, 5.89], [10.9, 7.92, 1.71], [0.59, 1.97, 4.94], [3.06, 6.94, 2.34], [4.41, 1.44, 9.03], [4.4, 6.4, 7.91], [6.47, 8.41, 0.55], [11.14, 7.16, 4.61], [8.82, 8.52, 4.6], [8.69, 6.61, 6.4], [0.35, 3.18, 7.26], [2.14, 9.62, 6.46], [9.46, 4.31, 7.36], [4.09, 4.61, 0.85], [6.09, 5.06, 2.55], [5.6, 4.78, 5.98], [5.15, 10.49, 9.82], [9.6, 5.68, 0.95], [1.59, 7.92, 8.92], [4.05, 3.64, 7.71], [6.13, 1.09, 4.77], [10.58, 0.64, 9.93], [10.99, 9.63, 3.84], [6.17, 2.79, 1.11], [10.27, 9.06, 9.42], [2.46, 10.95, 9.5], [8.23, 2.62, 3.7], [0.3, 5.5, 2.75], [1.35, 1.03, 2.74], [2.1, 1.16, 6.97], [2.55, 5.9, 10.43], [8.47, 0.1, 4.41], [6.93, 6.69, 4.52], [8.67, 10.38, 11.2], [8.42, 3.7, 10.26], [3.3, 1.78, 4.29], [8.03, 0.96, 9.86], [1.45, 4.23, 0.68], [10.94, 4.64, 5.19], [11.41, 6.67, 10.69], [4.75, 10.32, 6.73], [7.98, 2.14, 6.26], [1.93, 8.15, 0.12], [3.97, 0.65, 0.07], [6.67, 5.16, 0.13], [10.9, 3.08, 2.09], [9.07, 7.79, 11.28], [7.33, 5.82, 9.02], [0.11, 5.83, 7.55], [10.89, 0.76, 7.04], [3.95, 9.22, 1.27], [10.94, 10.6, 1.48], [3.88, 10.48, 4.39], [5.78, 8.34, 3.01], [5.88, 10.72, 1.99], [3.15, 3.4, 10.21], [9.04, 1.25, 0.84], [1.87, 3.59, 3.19], [7.75, 8.68, 9.21]], "Si": [[7.79, 7.59, 5.54], [7.1, 4.61, 10.01], [10.98, 4.52, 6.82], [8.9, 9.09, 10.25], [10.44, 8.61, 5.01], [5.55, 9.15, 1.61], [9.29, 0.46, 10.84], [1.54, 7.17, 10.32], [10.7, 5.72, 3.98], [0.74, 4.07, 2.13], [4.33, 5.12, 6.94], [2.66, 8.23, 1.55], [4.35, 3.06, 9.2], [3.86, 0.07, 9.95], [5.65, 4.32, 1.17], [0.68, 1.72, 6.57], [1.81, 2.12, 3.85], [2.8, 4.56, 11.29], [10.36, 6.99, 0.47], [0.05, 9.35, 2.28], [7.71, 1.49, 4.78], [3.58, 9.64, 5.76]]}}, "density": {"method": "The volume that VASP's r²SCAN+rVV10 gave after the learned potential's quench.", "known_error": "It was 4% from the measured density (root mean square) in 45 oxide glasses and dense films.", "g_per_cm3": 4.02}, "thermal_conductivity": {"method": "Calculated by the harmonic theory of Allen and Feldman, in r²SCAN+rVV10 without spin, by our plane-wave PAW DFT code. That relaxed the cell's atoms again at its volume, to 0.003 eV/Å, and found its force constants by perturbation theory, at 500 eV and Γ. They were interpolated to 4×4×4 wavevectors, with the long-ranged forces of the Born charges. A mode's diffusivity sums its couplings to the others by the heat flux, and we gave that sum's delta function a Gaussian's standard deviation of 1.2 meV, which is four spacings of the lower half of the modes. The modes have Bose–Einstein statistics, and the structure is frozen at every temperature. Anharmonicity, the long free paths of sound waves, any electrons' heat and a film's interfaces are left out.", "known_error": "It usually reads low, and it failed its check on films. For about 55 bulk oxide glasses at room temperature, it gave a median 0.8 of the measured value, and 0.65 to 1.1 for eight in ten. About a quarter of those were measured as diffusivities, which we multiplied by our own heat capacities. For 19 oxide and nitride films the median was 0.8 too, but that range was 0.5 to 1.6, and it predicted the changes between one laboratory's films no better than assuming none. In–Zn and In–Ga–Zn oxides read 0.45 to 0.75, and no oxide of Hf or Zr could be checked. Other temperatures are nearly unchecked, and the cold values can be much lower still, as Si₃N₄'s was at 100 K.", "at_300_k_w_per_m_k": 0.57, "along_x_y_and_z_at_300_k_w_per_m_k": [0.589, 0.552, 0.569], "by_temperature_w_per_m_k": {"100 K": 0.335, "150 K": 0.431, "200 K": 0.493, "250 K": 0.537, "300 K": 0.57, "400 K": 0.614, "500 K": 0.642, "600 K": 0.661}}, "dielectric_response": {"method": "Perturbation theory in r²SCAN+rVV10 by our DFT code, on a shifted 2×2×2 mesh, with the ions' part from the harmonic modes at Γ. One soft mode can dominate that part in a cell.", "known_error": "These weren't themselves checked against measurements. In 356 oxide cells both constants were a median 2% above those of a method in VASP, whose static constant erred by about 25% against measured oxides. That one was 1.6 to 1.8 times too high for five of nine films with much La or Zr, and only 0.4 to 0.6 of the four highest measured constants, those of Nb₂O₅, SrTa₂O₆, LaLuO₃ and a bismuth borate.", "electronic_dielectric_constant": 2.95, "static_dielectric_constant": 11.4, "mean_born_charges_e": {"La": 3.97, "O": -1.94, "Si": 3.19}}, "run_times": ["r²SCAN+rVV10 relaxation, perturbation theory with a field and Allen–Feldman sums in our DFT code (101 atoms): 571 s on 16 vCPUs (AMD EPYC)."]}